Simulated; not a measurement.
{"formula": "Ag3ZrBr8", "space_group": "R-3m", "property": "orbital make-up of the electronic states", "method": {"name": "r²SCAN+rVV10, with Löwdin's projections of the states", "program": "our DFT code", "known_error": "In our tests on 61 crystals, our DFT code and VASP agreed within 0.05 eV on a centre and 1 point on a share nine times in ten, but another choice of orbitals often changes a share by 10 to 60% of itself, and typically moves a centre by 0.1 eV, or by 0.3 for an early metal's d and 0.7 for a metal's p."}, "notes": ["Our DFT code projects the states on free atoms' orbitals, made orthogonal by Löwdin's method, and our own script averages over energy, so counts and shares are approximate.", "A shell's centre is the mean energy of the middle 80% of its filled states, over all its element's atoms, and its marks are the means around their 10% and 90% points. Its count includes its share of the bonds, so a formally empty shell has one too.", "Energies are from the Fermi level, and states are counted down to −12 eV, or −17 for Zr 4d and Br 4p. A shell may have gaps between its marks, so its centre is a mean and needn't be a level. Weight in a distant band can pull a mark far out, and the centre too.", "Densities of states are of both spins, and are converged to about 5%, except beside narrow peaks and in dips. Those at the Fermi level are averaged over about 0.1 eV, so beside a steep edge they take in its tail.", "The rest of the states lies in shells that aren't named, such as most elements' outer s, or in no orbital, as between the atoms. Most metals' empty p shells aren't projected on, so their neighbours' counts and shares take in part of that weight.", "These states are calculated without spin–orbit coupling, which would split Br 4p.", "The remaining notes are on the crystal's structure and ground state.", "Without a U, r²SCAN+rVV10 can turn an insulating oxide or halide with moments into a metal.", "r²SCAN+rVV10 can give a metal moments that are too large, or that the real one lacks, and can choose the wrong order."], "caution": "The crystal's structure or ground state is in some doubt; see the notes after the results.", "values": {"filled_shells": {"Ag 4d": {"electrons_per_atom": 9.8, "centre_eV": -2.65, "lower_mark_eV": -3.9, "upper_mark_eV": -0.9}, "Zr 4d": {"electrons_per_atom": 2.5, "centre_eV": null, "lower_mark_eV": null, "upper_mark_eV": -1.5}, "Br 4p": {"electrons_per_atom": 5.4, "centre_eV": -2.53, "lower_mark_eV": -4.1, "upper_mark_eV": -0.6}}, "states_at_the_fermi_level_per_eV_per_atom": 0.56, "mean_states_per_eV_per_atom_in_ranges_from_the_fermi_level": {"−1.5 to 0 eV": 0.83, "−0.3 to 0 eV": 0.89, "0 to 0.3 eV": 0.27, "0 to 1.5 eV": 0.055}, "shares_at_the_fermi_level_percent": {"Br 4p": 63, "Ag 4d": 33, "Zr 4d": 3, "the rest": 2}, "states_at_the_fermi_level_per_eV_per_atom_of_its_element": {"Ag 4d": 0.73, "Zr 4d": 0.18, "Br 4p": 0.53}}, "structure": {"cell": {"a": 8.055, "c": 18.185}, "sites": [["Ag", "9d", 0.5, 0, 0.5], ["Zr", "3b", 0, 0, 0.5], ["Br", "6c", 0, 0, 0.2377], ["Br", "18h", 0.1516, 0.8484, 0.5873]], "relaxed_in": "r²SCAN+rVV10", "starting_structure": "a calculated one from the Alexandria database"}, "ground_state": {"method": "r²SCAN+rVV10", "program": "our DFT code", "energy_above_hull_meV_per_atom": 27, "magnetic_order": "ferromagnetic", "kind_of_order_is_decided_in_this_method": false}, "notes_on_the_results": {"notes": ["Part of Zr 4d lies far down, among the s bands, which pull its lower mark down to −10.5 eV, and can pull its centre too, which comes out at −3.63 eV, so neither is given as a value.", "Within 1.5 eV of the Fermi level the density of states, per eV and atom and averaged over about 0.1 eV, is highest (1.23) at −0.40 eV. It stays above half of that from −0.83 to −0.03 eV. Within 1.5 eV of the Fermi level it is lowest (0.000) at +1.10 eV.", "The remaining notes are on the crystal's structure and ground state.", "The magnetic order is undecided, since a rougher run with opposed spins, which are slight within the atomic spheres, ended near or below parallel spins and wasn't followed up.", "The ground state's Fermi level lies about 0.2 eV below a gap of about 1.9 eV, with 1 hole between them for every 12 atoms."]}, "run_times": {"this_property": ["Our DFT code, r²SCAN+rVV10 single point with density of states (12 atoms, 6×6×6 k-mesh, 10×10×10 k-mesh for the density of states, spin-polarised): 1.9 min on 16 vCPUs (Intel Xeon)."]}}